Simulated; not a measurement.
{"formula": "NbCr2", "space_group": "Fd-3m", "property": "relaxed structure and ground state", "method": {"name": "r²SCAN", "program": "ABINIT 10.8.3", "in_general": "The crystal is relaxed with density functional theory in ABINIT, a plane-wave PAW code, using r²SCAN, a meta-GGA functional, with spin. DFT starts from a learned potential's guess (PET-MAD or PET-OMat) where that lies near the starting structure, and from the starting structure too where the guess goes far. A few collinear magnetic orders are tried wherever a moment survives, and the relaxation keeps the starting symmetry unless such an order lowers it. All this is at 0 K, for perfectly ordered crystals, without zero-point energy, spin–orbit coupling, a Hubbard U or long-range dispersion forces. ABINIT's PAW files are the JTH set, which was made with PBE.", "caveats": ["r²SCAN puts the magnetic metals Cr, Fe and Co too low in energy beside many of their compounds, so one that has been made can seem unstable, most of all where that element is among its competing phases. In our tests, the formation energies of CoSb, Co₂P, Zr₂Co, HfCo₂, FeGe, FeSi and Cr₃Si lay about 0.1 to 0.2 eV per atom above measured ones, but those of Pt's alloys with Cr or Fe (CrPt₃, FePt, FePt₃ and Fe₃Pt) lay about as far below."]}, "notes": ["r²SCAN puts the magnetic metals Cr, Fe and Co too low in energy beside many of their compounds, so one that has been made can seem unstable, most of all where that element is among its competing phases. In our tests, the formation energies of CoSb, Co₂P, Zr₂Co, HfCo₂, FeGe, FeSi and Cr₃Si lay about 0.1 to 0.2 eV per atom above measured ones, but those of Pt's alloys with Cr or Fe (CrPt₃, FePt, FePt₃ and Fe₃Pt) lay about as far below."], "values": {"volume_Å3_per_atom": 13.75, "density_g_per_cm3": 7.93, "formation_energy_eV_per_atom": 0.147, "band_gap_eV": 0.0, "magnetic_order": "none"}, "structure": {"origin_choice": 2, "cell": {"a": 6.911}, "sites": [["Nb", "8a", 0.125, 0.125, 0.125], ["Cr", "16d", 0.5, 0.5, 0.5]], "relaxed_in": "r²SCAN", "starting_structure": "a measured one from the Crystallography Open Database", "before_relaxation": {"space_group": "Fd-3m", "origin_choice": 2, "cell": {"a": 6.974}, "sites": [["Nb", "8a", 0.125, 0.125, 0.125], ["Cr", "16d", 0.5, 0.5, 0.5]]}}, "measured": ["Measured at an unlisted temperature: a = 6.974 Å (Izvestiya Akademii Nauk SSSR, Neorganicheskie Materialy 1, 2205, 1965; COD 1524739). The relaxed volume is 2.7% smaller."], "notes_on_the_results": {"notes": ["Relaxed NbCr₂: space group Fd-3m, 6 atoms in the primitive cell, 13.75 Å³ per atom, 7.93 g/cm³", "Neighbours: Nb has 12 Cr at 2.87 Å and 4 Nb at 2.99 Å. Cr has 6 Cr at 2.44 Å and 6 Nb at 2.87 Å [icosahedron].", "Formation energy: 0.147 eV per atom, from bcc Nb (space group Im-3m) and antiferromagnetic bcc Cr (space group Im-3m).", "Magnetism: no moments. No lower state came from starting with parallel or opposed spins. The first, coarse run had moments, which died in the relaxation.", "Band gap (r²SCAN): none, so it is a metal. The density of states at the Fermi level, averaged over about 0.1 eV, is 1.00 per eV per atom."]}, "run_times": {"this_calculation": ["ABINIT, r²SCAN single point, 17 runs: from 49 s (6 atoms, 7×7×7 k-mesh, light settings) to 2.4 h (12 atoms, 256 k-points, spin-polarised, light settings) on 16 vCPUs, summing to 5.1 h.", "The learned potential PET-OMat, finite-difference Hessian to precondition DFT's relaxation, 6 runs: from 8 s (6 atoms) to 13 s (12 atoms) on 4 vCPUs (AMD EPYC), summing to 60 s.", "ABINIT, r²SCAN relaxation, 6 runs (spin-polarised): from 4.5 min (6 atoms, 6×6×6 k-mesh, 2 steps) to 3.6 h (12 atoms, 108 k-points, 5 steps) on 16 vCPUs, summing to 10 h.", "ABINIT, r²SCAN relaxation, with its SCF unconverged (12 atoms, 96 k-points, spin-polarised): 2.9 h on 16 vCPUs (AMD EPYC).", "ABINIT, check of an input that wasn't run, unfinished: 1 s on 16 vCPUs (Intel Xeon).", "ABINIT, r²SCAN single point with band energies (6 atoms, 8×8×8 k-mesh, bands at 68 k-points): 2.4 min on 16 vCPUs (AMD EPYC).", "Together these used 292 vCPU-hours."]}}